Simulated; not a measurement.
{"formula": "Sb0.25Bi0.75Te", "space_group": "P-3m1", "property": "random alloy", "of": {"alloy": "Sb1-xBixTe", "x": 0.75}, "method": {"name": "r²SCAN+rVV10 on a special quasirandom cell of 48 atoms, at 0 K and without the entropy of mixing", "program": "The DFT code, and icet 4.0 for the arrangement", "known_error": "We have no test on such alloys, and in our tests on seven alloys with a gap and no moments, whose interaction parameters were between 0 and 0.25 eV, those lay 0.03 eV from measured or fitted values on average, usually above."}, "notes": ["Neither end member was found to have moments, and the cell was calculated without spin.", "The distances are means over each shared site's 3 or 6 nearest atoms.", "Sb is spread evenly over 3 kinds of site, though real atoms may prefer one.", "The formation energy is relative to rhombohedral Bi, rhombohedral Sb and trigonal Te."], "structure": {"cell": {"a": 4.393, "c": 24.687}, "sites": [[{"Sb": 0.25, "Bi": 0.75}, "2c", 0, 0, 0.1282], [{"Sb": 0.25, "Bi": 0.75}, "2d", "1/3", "2/3", 0.2912], [{"Sb": 0.25, "Bi": 0.75}, "2d", "1/3", "2/3", 0.5329], ["Te", "2c", 0, 0, 0.3605], ["Te", "2d", "1/3", "2/3", 0.0597], ["Te", "2d", "1/3", "2/3", 0.7899]], "relaxed_in": "r²SCAN+rVV10", "starting_structure": "one between the relaxed SbTe and BiTe, both begun in the structure of SbTe, which is a calculated one from the Materials Project"}, "values": {"mixing_energy_meV_per_atom": 0.5, "interaction_parameter_eV_per_shared_site": 0.005, "formation_energy_eV_per_atom": -0.195, "density_g_per_cm3": 7.6, "volume_Å3_per_atom": 34.38, "volume_above_vegards_law_percent": 0.3, "mean_nearest_neighbour_distances_Å": {"Sb–Sb": 2.89, "Sb–Bi": 2.98, "Sb–Te": 3.11, "Bi–Bi": 3.05, "Bi–Te": 3.16}}, "ground_state": {"method": "r²SCAN+rVV10", "program": "dft", "energy_above_hull_meV_per_atom": 29}, "notes_on_the_results": {"notes": ["Among measured and predicted phases the hull is of Bi2Te3 (R-3m), Bi4Te3 (R-3m) and Sb, and lies 29 meV per atom below the end members in this structure, from which the mixing energy is taken.", "The structure is the supercell's average, in SbTe's symmetry, and the atoms lie up to 0.11 Å from its sites. A learned potential took the relaxation's first steps, and DFT finished it."]}, "run_times": {"this_property": ["r²SCAN+rVV10 single point, 3 runs (12 atoms): from 8 s (36 k-points, spin-polarised, light settings) to 38 s (27 k-points, spin-polarised) on 4 vCPUs (Intel Xeon), summing to 57 s.", "r²SCAN+rVV10 relaxation (12 atoms, 98 k-points, 7 steps): 10 s on 16 vCPUs (AMD EPYC).", "r²SCAN+rVV10 relaxation (12 atoms, 144 k-points, 5 steps): 32 s on 4 vCPUs (Intel Xeon 6975P-C).", "r²SCAN+rVV10 single point with band energies, 4 runs (12 atoms, 98 k-points): from 14 s (bands at 11 k-points) to 20 s (bands at 57 k-points) on 4 vCPUs, summing to 73 s.", "r²SCAN+rVV10 single point with band energies (12 atoms, 98 k-points, bands at 234 k-points): 19 s on 16 vCPUs (Intel Xeon).", "r²SCAN+rVV10 single point with density of states (12 atoms, 98 k-points, 784-point k-mesh for the density of states): 55 s on 4 vCPUs (Intel Xeon 6975P-C).", "r²SCAN+rVV10+SOC single point with density of states (12 atoms, 98 k-points, 784-point k-mesh for the density of states): 31 s on 16 vCPUs (AMD EPYC).", "r²SCAN+rVV10+SOC single point with band energies (12 atoms, 98 k-points, bands at 9 k-points): 13 s on 16 vCPUs (AMD EPYC).", "The learned potential PET-MAD, first guess at the structure, which DFT may not use (12 atoms): 13 s on 4 vCPUs (AMD EPYC).", "r²SCAN+rVV10 single point, 3 runs (12 atoms): from 8 s (36 k-points, light settings) to 36 s (25 k-points, spin-polarised) on 4 vCPUs (Intel Xeon), summing to 58 s.", "r²SCAN+rVV10 single point (48 atoms, 60 k-points): 3.2 min on 16 vCPUs (Intel Xeon).", "r²SCAN+rVV10 relaxation, 4 runs: from 7 s (12 atoms, 144 k-points, 2 steps) to 2.9 min (48 atoms, 36 k-points, 6 steps) on 16 vCPUs, summing to 3.5 min.", "r²SCAN+rVV10 single point with band energies, 8 runs: from 9 s (12 atoms, 98 k-points, bands at 39 k-points) to 2.7 min (48 atoms, 16 k-points, bands at 55 k-points) on 16 vCPUs, summing to 7.2 min.", "r²SCAN+rVV10 single point with band energies (12 atoms, 98 k-points, bands at 4 k-points): 25 s on 4 vCPUs (Intel Xeon).", "The learned potential PET-MAD, relaxations of the shaken end members, with the choice of their supercell, 2 runs: 38 s (48 atoms) and 44 s (84 atoms) on 4 vCPUs (AMD EPYC).", "HSE06 single point with band energies, 2 runs (12 atoms, bands at 3 k-points): 43 s (36 k-points) and 2.2 min (98 k-points) on 16 vCPUs (Intel Xeon).", "icet and the learned potential PET-MAD, search for a special quasirandom structure, and its relaxation to start DFT from (48 atoms): 50 s on 4 vCPUs (AMD EPYC).", "Together these used 5.3 vCPU-hours.", "Of these, the runs added for a random alloy's supercell (methods run: r²SCAN+rVV10, a learned potential, HSE06) used 5.1 vCPU-hours.", "A calculation may also rest on runs that weren't added for it.", "Its runs, timed or not, include those on its pure end members."]}}